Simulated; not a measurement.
{"fragment": "CH3", "formula": "CH3", "covered_by": "(EtCp)*, 4 in the cell, or 2.3 a nm²", "abbreviations": {"EtCp": "ethylcyclopentadienyl, C7H9"}, "face": "Mo(110)", "about": "Part of a network of reactions for the thermal atomic layer deposition of Mo on itself. The slab was cut from the crystal at rev-vdW-DF2's lattice (a = 3.149 Å), and is 6.7 Å thick, with its lowest 50% of atoms held. In rev-vdW-DF2's tests of this slab with Cl, CO and an adatom, a finer k-mesh than the energies' moved an energy of adsorption by up to 0.03 eV (1.5%), a wider cell (where the site was the same) by 0.02 eV (0.8%), and more held layers by 0.02 eV (0.9%), where the percentages are of those energies' mean size. ", "method": "Plane-wave PAW DFT in our DFT code. rev-vdW-DF2 made the structures and vibrations, from starts that learned potentials proposed, and r²SCAN+rVV10, optB88-vdW and RPBE are single points on those structures. optB88-vdW is close kin to rev-vdW-DF2, so their agreement shows little. RPBE has no dispersion, so it binds large fragments too weakly, to the slab and to each other. A star marks what is adsorbed. Energies are electronic, with no zero-point energy unless they say so. PET-MAD ran with D3 dispersion. The slab is Mo100, with its lowest 50 atoms held, in a cell of 1.75 nm² by 25 Å, with a dipole correction. Its k-mesh is 2×2 shifted for structures and 3×3 for energies, which are extrapolated from a Gaussian smearing of 0.2 eV. Each energy had a search for lower electronic states. rev-vdW-DF2's also tested for a magnet, and the other methods have spin only where it found one. In a bond or a structure the slab's atoms are marked (s) and the layer's (l), and z is from the slab's highest atom under the layer alone. Atoms count as bonded within 1.22 times the sum of their covalent radii plus 0.1 Å, and hollows of different stacking aren't told apart. Wavenumbers are with the slab held still, so by the reduced mass the stretch of a bond to one of its atoms is too low, by up to about half where that atom is much the lighter. The layer is held still too, so the stretch of a heavy atom's bond to one of its light atoms can be several times too low. The layer's copies are spectators, and whatever the equation names is added to them. Every structure has that same count, which stay whole on the slab but are arranged anew, and its energy is taken against the layer alone, as its own search arranged it, which needn't be the lowest way. What is added can squeeze the spectators into the rest of a small cell, which can cost more than on a wide face at this coverage. Only a metal atom that is added, bare or in a complex, may bond to spectators, and not if one of its ligands is their like. Any other bond to one counts as another species, and so as another step. Whether such a layer would form, or last at a process's temperature, isn't tested here.", "the_layer_alone_in_rev-vdW-DF2": {"copies_by_their_bonds": {"C to 1 Mo; C to 2 Mo (×4)": 3, "C to 1 Mo (×2); C to 2 Mo; C to 3 Mo (×2)": 1}}, "known_errors": ["Against 9 binding energies of H, O and small molecules on Ru, Rh and Ir, derived from measurements, the mean absolute error was 0.33 eV (29% of the mean size) in rev-vdW-DF2, 0.49 (43%) in r²SCAN+rVV10, 0.33 (29%) in optB88-vdW and 0.29 (25%) in RPBE. In rev-vdW-DF2, all of them were too strong. RPBE's error is mostly that of NH₃ and two alkanes, which it binds too weakly or not at all. In rev-vdW-DF2, 7 differences between them of over 0.2 eV (0.61 on average) were 25% off, and 100% had the right sign. So rev-vdW-DF2 missed our pass mark (0.2 eV and 25%, with differences under 50% off and 85% right in sign). Trends between faces are barely tested. No measured case had a halogen, a precursor or a large ligand, or was on Mo or a compound.", "That check is of clean faces. Among spectators only two values were checked, water's binding among O on Ru and CO's barrier to burning among O on Rh (with 0.44 of a layer, against the measured 0.5), and the mean absolute error was 0.18 eV (20% of the mean size) in rev-vdW-DF2, 0.33 (37%) in r²SCAN+rVV10, 0.18 (21%) in optB88-vdW and 0.27 (30%) in RPBE. These are too few for a pass.", "A lower arrangement may exist. A fragment that is no step's reactant has seldom had such a start.", "Of 161 random states and tops on covered faces, a search twice as long from another seed found one lower by over 0.1 eV for 29 (18%), by 1.12 eV at most, and only a higher one for 25. It found one for 1 of the 2 that had none.", "In 14 random cases with no spin in the narrower cells, VASP's r²SCAN+rVV10 gave the saddles' heights over their two ends within 0.008 eV of this program's on average (1.0% of their mean size), and 0.04 eV at worst."], "search": "The learned potential PET-MAD relaxed 69 starts, and then 32 changes to the lowest. Some were set aside, as a spectator broke up (13 starts); it bonded to a spectator (2 starts). Another learned potential relaxed the lowest again. DFT relaxed 4 of the proposed structures.", "reaction": "CH3(g) → CH3*", "its_energy_eV": {"covered": {"rev-vdW-DF2": -2.51, "r²SCAN+rVV10": -2.53, "optB88-vdW": -2.4, "RPBE": -1.38, "range": "1.15 eV, 52% of their mean size (0.13 eV without RPBE)", "signs": "agree"}, "clean": {"rev-vdW-DF2": -2.68, "r²SCAN+rVV10": -2.65, "optB88-vdW": -2.58, "RPBE": -2.04}}, "rise_from_the_clean_face_eV": {"rev-vdW-DF2": 0.17, "r²SCAN+rVV10": 0.12, "optB88-vdW": 0.17, "RPBE": 0.66, "range": "0.54 eV, 193% of their mean size (0.05 eV without RPBE)", "signs": "agree"}, "in_rev-vdW-DF2": {"bonded": "C to 3 Mo", "bonded_on_the_clean_face": "C to 3 Mo", "bonds_to_the_slab_Å": {"C1–Mo(s)": [2.29, 2.44, 2.45]}, "own_bonds_Å": {"C1–H2": 1.13, "C1–H3": 1.13, "C1–H4": 1.11}, "bader_charge_e": -0.54, "bader_charges_e": {"C1": -0.51, "H2": -0.03, "H3": -0.02, "H4": 0.02}, "work_function_eV": {"the_layer_alone": 3.34, "with_it": 3.34}, "wavenumbers_cm-1": "250 256 371 417 483 587 1202 1265 1321 2649 2669 2848", "to_the_nearest_spectators_Å": ["H4–H(l) 2.20", "H2–H(l) 2.24", "H2–H(l) 2.47"], "structure_Å": "C1 0.00 0.00 1.61; H2 1.00 0.40 1.94; H3 -0.02 -1.06 1.99; H4 -0.74 0.55 2.22; Mo(s) -0.26 -1.69 -0.13; Mo(s) -1.24 0.85 -0.12; Mo(s) 1.49 0.81 -0.16; H(l) -1.98 -0.83 3.41; H(l) 2.75 1.47 2.87; H(l) 2.99 -0.98 2.44"}, "notes": ["Some of the clean face's values are from a cell of another width."], "run_times": ["a search for a fragment's layers with the learned potential PET-MAD (244 atoms): 8,285 s on 16 vCPUs (AMD EPYC).", "anneals by molecular dynamics, and relaxations with a learned potential, and not DFT (164 atoms): 132 s on one shared H100.", "relaxations with a learned potential, and not DFT, 2 runs (164 to 168 atoms): 1 to 2 s each on one shared H100.", "rev-vdW-DF2 relaxation of a slab in our DFT code, 8 runs (164 to 168 atoms): 215 to 925 s each on 16 vCPUs (AMD EPYC, Intel Xeon).", "a run of our DFT code that needed more memory (164 atoms): 347 s on 16 vCPUs (AMD EPYC).", "rev-vdW-DF2 single point on a slab in our DFT code, with a search for lower electronic states (164 atoms): 299 s on 32 vCPUs (AMD EPYC).", "a search for a fragment's poses with the learned potential PET-MAD (104 atoms): 92 s on 16 vCPUs (AMD EPYC).", "a search for a fragment's poses among spectators with the learned potential PET-MAD (168 atoms): 1,031 s on 16 vCPUs (Intel Xeon).", "rev-vdW-DF2 single point on a slab in our DFT code, with a search for lower electronic states, 3 runs (164 to 168 atoms): 218 to 1,869 s each on 16 vCPUs (Intel Xeon).", "r²SCAN+rVV10 single point on a slab in our DFT code, with a search for lower electronic states, 2 runs (164 to 168 atoms): 327 to 633 s each on 16 vCPUs (AMD EPYC, Intel Xeon).", "optB88-vdW single point on a slab in our DFT code, with a search for lower electronic states, 2 runs (164 to 168 atoms): 138 to 197 s each on 16 vCPUs (AMD EPYC, Intel Xeon).", "RPBE single point on a slab in our DFT code, with a search for lower electronic states, 2 runs (164 to 168 atoms): 246 to 348 s each on 16 vCPUs (Intel Xeon).", "rev-vdW-DF2 force constants of an adsorbate by finite differences in our DFT code (168 atoms): 1,258 s on 16 vCPUs (Intel Xeon)."]}